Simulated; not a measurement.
{"material": "amorphous B₀.₉Al₀.₁O₁.₅ on monolayer MoS₂", "family": "amorphous insulators on monolayer channels", "design": {"channel": "MoS2", "host": "B", "guest": "Al", "share": 0.1, "nitrogen": 0}, "what": "one periodic stack of amorphous B₀.₉Al₀.₁O₁.₅ and monolayer MoS₂, with two interfaces", "formula": "Al6Mo12B52H8O91S24", "method": "A stack is periodic, with one perfect trigonal prismatic sheet of 12 formula units between the two faces of a film of the insulator. The film was melted and quenched alone by the learned potential PET-MAD, with every mass set to 25 u, and four hydrogens on each face, which extra anions balance (two H₂O in an oxide). Restraints kept it within 21 Å, the anions apart, and each hydrogen on an anion near its face. That potential, with D3's dispersion, laid the sheet on the film and set the stack's height. Then r²SCAN+rVV10 relaxed its atoms for up to about eight steps at Γ, and r²SCAN at one other k-point lined up the sheet and the film's middle by the potentials at their atoms. The insulator's edges are medians over 6 cells of the glass alone, which PET-MAD quenched and r²SCAN relaxed. They are from PBE0 with 1/ε∞ of exact exchange, in one snapshot of PET-MAD's zero-point and 300 K vibrations. The sheet is cut from the 2H crystal, as r²SCAN+rVV10 relaxes that. Its edges are the free sheet's in HSE06, each moved as spin–orbit coupling moves r²SCAN's. The code is our DFT code, but for the crystal, the spin–orbit shifts and the glass's ε∞, which are VASP's.", "check_against_measurements": {"summary": "This method failed its check, against 20 barriers for holes by photoemission on MoS₂ and WS₂ of one or more layers. A change of insulator was 1.31 eV off (root mean square), where 0.5 was allowed and predicting no change gives 1.28. The values were 1.0 eV off, and the worst, one each of TiO₂ and ZnO, 2.5 eV. Three changes of channel on silica were 0.95 eV off, against 0.57. Six conduction edges by internal photoemission were from 0.4 eV too low to 1.4 eV too high. These figures are from before hydrogen was tethered to the anions in the melt. The channel's gap, which the barrier for electrons subtracts, is unchecked, as are the density, the permittivity and the bonds.", "properties": {}}, "caveats": ["The barriers rest on the dipoles of the film's faces, which the potential and the assumed amount of hydrogen set, and the standard errors leave that out. The potential feels no long-range field, and nothing keeps a film unpolarised. So a stack's barriers are for the film's middle, between faces whose own can differ by 2 eV. An insulator that is grown on a sheet may meet it quite differently, and its screening of the sheet's gap isn't included.", "A stack has a gap if r²SCAN gives it over 0.3 eV at its one k-point. The others are averaged in, and the mean is unsound if they are the majority.", "By our own rule, a cell is partly crystallised if its cations' strongest Bragg peak is over half a perfect crystal's. Glassy ones have 0.15 to 0.4 of it, and some lie between.", "The hybrid's gaps of these glasses can miss those of real films by about 2 eV either way. Silica's is 9.9 eV against a measured 8.9 (Afanas'ev and Stesmans, 2000).", "The quick quench leaves defects in some films, such as molecules of water, or silicon with under four anions."], "this_stack": {"electron_barrier_ev": 3.642, "hole_barrier_ev": 4.302, "r2scan_gap_at_one_k_point_ev": 2.132}, "mean_of_all_stacks": {"electron_barrier_ev": 3.479, "hole_barrier_ev": 4.465, "percent_with_a_gap": 100.0}, "partly_crystallised": false, "strongest_bragg_peak_of_the_cations": 0.157, "closest_pair_across_without_hydrogen": {"atoms": "S–O", "angstrom": 2.97}, "hydrogens_on_no_anion": 0, "oxygens_with_two_or_more_hydrogens": 0, "quench_ps": 14.7, "structure_from_learned_potential": {"lattice_angstrom": [[11.0, 0.0, 0.0], [-5.5, 9.526, 0.0], [0.0, 0.0, 28.478]], "sites_fractional": [["Mo", 0.1601, 0.6635, 0.0556], ["S", 0.8257, 0.3298, 0.0013], ["S", 0.8271, 0.3284, 0.1106], ["Mo", 0.3271, 0.9966, 0.0554], ["S", 0.9911, 0.6607, 0.0018], ["S", 0.9941, 0.6641, 0.1106], ["Mo", 0.1602, 0.162, 0.0549], ["S", 0.826, 0.8285, 0.0009], ["S", 0.8272, 0.8309, 0.1101], ["Mo", 0.3271, 0.4965, 0.0556], ["S", 0.9928, 0.1623, 0.0004], ["S", 0.9918, 0.1608, 0.1087], ["Mo", 0.4937, 0.8301, 0.0558], ["S", 0.1605, 0.4969, 0.001], ["S", 0.16, 0.4968, 0.1098], ["Mo", 0.493, 0.3284, 0.0562], ["S", 0.1602, 0.9954, 0.0006], ["S", 0.1608, 0.9967, 0.1098], ["Mo", 0.6598, 0.6628, 0.0561], ["S", 0.3283, 0.3301, 0.001], ["S", 0.3253, 0.3289, 0.1102], ["Mo", 0.8253, 0.995, 0.055], ["S", 0.4942, 0.664, 0.0014], ["S", 0.4929, 0.6634, 0.1106], ["Mo", 0.6594, 0.1623, 0.0559], ["S", 0.3271, 0.8299, 0.0011], ["S", 0.327, 0.8306, 0.1102], ["Mo", 0.8259, 0.4953, 0.0566], ["S", 0.494, 0.1637, 0.0013], ["S", 0.4928, 0.162, 0.1105], ["Mo", 0.9934, 0.8296, 0.0555], ["S", 0.6593, 0.4949, 0.0022], ["S", 0.6589, 0.496, 0.111], ["Mo", 0.993, 0.3292, 0.0552], ["S", 0.6591, 0.9963, 0.0009], ["S", 0.6605, 0.9963, 0.1102], ["B", 0.6325, 0.8369, 0.4049], ["O", 0.4381, 0.6542, 0.8355], ["B", 0.4168, 0.954, 0.3166], ["O", 0.6847, 0.2944, 0.7284], ["B", 0.2295, 0.3364, 0.7175], ["B", 0.7384, 0.9747, 0.6467], ["Al", 0.4556, 0.7645, 0.7893], ["O", 0.9833, 0.743, 0.3278], ["O", 0.6772, 0.7505, 0.8601], ["B", 0.0505, 0.8642, 0.8774], ["O", 0.6031, 0.5919, 0.2622], ["B", 0.9889, 0.6967, 0.4245], ["O", 0.9717, 0.3161, 0.5064], ["O", 0.5486, 0.7052, 0.3857], ["B", 0.5454, 0.1867, 0.7268], ["B", 0.5353, 0.6528, 0.8631], ["B", 0.787, 0.7357, 0.8765], ["O", 0.2501, 0.8351, 0.6926], ["B", 0.3955, 0.726, 0.3017], ["O", 0.8679, 0.6325, 0.3981], ["O", 0.711, 0.3977, 0.653], ["O", 0.3116, 0.4383, 0.2331], ["B", 0.6437, 0.2993, 0.268], ["O", 0.308, 0.1885, 0.8195], ["O", 0.5804, 0.9099, 0.425], ["O", 0.8787, 0.0471, 0.6445], ["B", 0.976, 0.7898, 0.2842], ["O", 0.1238, 0.9539, 0.7076], ["O", 0.5569, 0.7341, 0.7451], ["O", 0.3876, 0.994, 0.2761], ["O", 0.0888, 0.6601, 0.4196], ["O", 0.0039, 0.9899, 0.4271], ["B", 0.6052, 0.2104, 0.48], ["O", 0.0823, 0.3089, 0.201], ["O", 0.6961, 0.6787, 0.6145], ["O", 0.1895, 0.859, 0.7714], ["O", 0.7843, 0.7305, 0.5377], ["B", 0.2296, 0.7414, 0.4306], ["B", 0.341, 0.2943, 0.7877], ["O", 0.3066, 0.4781, 0.7071], ["B", 0.7261, 0.6433, 0.2844], ["O", 0.4461, 0.6938, 0.6676], ["B", 0.2111, 0.249, 0.5842], ["O", 0.7034, 0.5827, 0.79], ["O", 0.9176, 0.0768, 0.7877], ["B", 0.1802, 0.445, 0.5925], ["O", 0.0029, 0.3014, 0.826], ["O", 0.3112, 0.7362, 0.7565], ["Al", 0.4806, 0.9874, 0.4159], ["B", 0.642, 0.1611, 0.342], ["O", 0.6938, 0.178, 0.8146], ["O", 0.5216, 0.2261, 0.513], ["O", 0.7445, 0.261, 0.4907], ["O", 0.9204, 0.842, 0.8652], ["O", 0.5673, 0.1211, 0.5797], ["O", 0.0684, 0.7712, 0.9039], ["O", 0.113, 0.4115, 0.2753], ["B", 0.1889, 0.9082, 0.6762], ["O", 0.674, 0.8854, 0.6838], ["O", 0.4977, 0.5478, 0.8968], ["B", 0.1727, 0.3885, 0.2363], ["B", 0.7327, 0.3172, 0.8132], ["O", 0.4998, 0.0515, 0.3517], ["B", 0.4188, 0.6071, 0.3735], ["O", 0.5779, 0.5125, 0.5532], ["O", 0.9633, 0.316, 0.3403], ["O", 0.2467, 0.5261, 0.6295], ["O", 0.4546, 0.1882, 0.6945], ["O", 0.3854, 0.6043, 0.3246], ["B", 0.9, 0.0029, 0.406], ["B", 0.9861, 0.3117, 0.2934], ["O", 0.6345, 0.3555, 0.8213], ["B", 0.1345, 0.9334, 0.7536], ["O", 0.8854, 0.2036, 0.2673], ["O", 0.7731, 0.8838, 0.4003], ["O", 0.2342, 0.2919, 0.7626], ["O", 0.7345, 0.5999, 0.3291], ["O", 0.1888, 0.9381, 0.63], ["O", 0.849, 0.7455, 0.2625], ["O", 0.4316, 0.732, 0.257], ["B", 0.114, 0.9758, 0.6011], ["O", 0.8561, 0.8515, 0.7551], ["B", 0.9632, 0.3698, 0.7934], ["B", 0.2543, 0.8088, 0.7402], ["O", 0.0482, 0.0297, 0.214], ["O", 0.0198, 0.3851, 0.7498], ["B", 0.6853, 0.6386, 0.5683], ["B", 0.1753, 0.0786, 0.8301], ["O", 0.9689, 0.9402, 0.5076], ["B", 0.8786, 0.1976, 0.3652], ["O", 0.28, 0.0922, 0.229], ["B", 0.999, 0.1804, 0.8179], ["B", 0.7654, 0.3964, 0.6949], ["B", 0.9127, 0.8481, 0.5444], ["O", 0.9631, 0.3327, 0.6693], ["O", 0.0994, 0.8841, 0.2636], ["O", 0.3769, 0.8187, 0.3281], ["O", 0.873, 0.4133, 0.8069], ["O", 0.5025, 0.4547, 0.6354], ["O", 0.0842, 0.9993, 0.7856], ["O", 0.6598, 0.6075, 0.6941], ["B", 0.5816, 0.0637, 0.7941], ["B", 0.395, 0.105, 0.2512], ["O", 0.1538, 0.2369, 0.6859], ["B", 0.9406, 0.9695, 0.7756], ["B", 0.9883, 0.9032, 0.4637], ["O", 0.2941, 0.6712, 0.448], ["B", 0.3304, 0.5614, 0.6689], ["O", 0.5174, 0.228, 0.2453], ["O", 0.5031, 0.08, 0.7581], ["O", 0.1915, 0.4322, 0.4722], ["O", 0.4734, 0.4011, 0.7809], ["B", 0.529, 0.2075, 0.5589], ["O", 0.3211, 0.5084, 0.4019], ["Al", 0.6999, 0.6941, 0.7479], ["O", 0.7955, 0.1598, 0.5579], ["B", 0.5537, 0.7711, 0.6977], ["O", 0.7351, 0.1427, 0.3668], ["O", 0.1638, 0.4918, 0.5507], ["B", 0.4744, 0.4098, 0.5819], ["O", 0.5511, 0.1522, 0.439], ["O", 0.6709, 0.2628, 0.3111], ["O", 0.7501, 0.4159, 0.248], ["B", 0.6078, 0.4485, 0.7981], ["B", 0.1395, 0.9979, 0.2355], ["O", 0.0029, 0.7882, 0.4593], ["O", 0.9029, 0.4844, 0.707], ["B", 0.2679, 0.5372, 0.4416], ["O", 0.177, 0.1142, 0.5869], ["B", 0.6241, 0.5858, 0.6494], ["Al", 0.4424, 0.5768, 0.2623], ["O", 0.9873, 0.8735, 0.5851], ["O", 0.6524, 0.9929, 0.6159], ["B", 0.1079, 0.4148, 0.5099], ["O", 0.5502, 0.936, 0.8075], ["O", 0.4868, 0.2764, 0.5898], ["O", 0.1678, 0.9855, 0.8637], ["B", 0.8345, 0.2466, 0.5193], ["O", 0.3329, 0.3611, 0.5697], ["B", 0.8607, 0.6559, 0.352], ["O", 0.112, 0.2905, 0.5973], ["O", 0.3027, 0.8802, 0.4232], ["O", 0.7705, 0.6285, 0.9045], ["Al", 0.013, 0.2137, 0.653], ["O", 0.0822, 0.1485, 0.8487], ["B", 0.9657, 0.4034, 0.708], ["Al", 0.5311, 0.3094, 0.6504], ["O", 0.9366, 0.1322, 0.3884], ["B", 0.6743, 0.0922, 0.5837], ["H", 0.1254, 0.2736, 0.1798], ["H", 0.9515, 0.9609, 0.2202], ["H", 0.9183, 0.2095, 0.2353], ["H", 0.7233, 0.4377, 0.2184], ["H", 0.1387, 0.2251, 0.8697], ["H", 0.398, 0.4864, 0.8977], ["H", 0.6717, 0.5626, 0.9092], ["H", 0.1667, 0.804, 0.9082]]}, "structure_after_r2scan": {"lattice_angstrom": [[11.0, 0.0, 0.0], [-5.5, 9.526, 0.0], [0.0, 0.0, 28.478]], "sites_fractional": [["Mo", 0.1304, 0.627, 0.0504], ["S", 0.7976, 0.2943, 0.9956], ["S", 0.7977, 0.2932, 0.1054], ["Mo", 0.2978, 0.9608, 0.0498], ["S", 0.9633, 0.6261, 0.9959], ["S", 0.9645, 0.6276, 0.1055], ["Mo", 0.1304, 0.1267, 0.0501], ["S", 0.7973, 0.7936, 0.9955], ["S", 0.7977, 0.7941, 0.1053], ["Mo", 0.2975, 0.4609, 0.0504], ["S", 0.9637, 0.127, 0.9952], ["S", 0.963, 0.126, 0.1046], ["Mo", 0.4641, 0.7939, 0.0504], ["S", 0.1308, 0.4606, 0.9955], ["S", 0.1307, 0.4605, 0.1053], ["Mo", 0.4641, 0.2933, 0.0505], ["S", 0.1301, 0.9602, 0.9952], ["S", 0.1326, 0.9612, 0.1047], ["Mo", 0.6306, 0.6272, 0.0505], ["S", 0.2977, 0.2941, 0.9954], ["S", 0.2973, 0.2934, 0.1049], ["Mo", 0.797, 0.9601, 0.0501], ["S", 0.4643, 0.6276, 0.9956], ["S", 0.464, 0.6273, 0.1054], ["Mo", 0.6309, 0.1271, 0.0503], ["S", 0.2974, 0.7932, 0.9954], ["S", 0.2974, 0.7944, 0.1051], ["Mo", 0.7977, 0.4604, 0.0509], ["S", 0.4649, 0.1278, 0.9953], ["S", 0.4639, 0.1264, 0.1052], ["Mo", 0.9643, 0.7937, 0.0504], ["S", 0.6308, 0.4599, 0.9961], ["S", 0.6305, 0.4604, 0.1056], ["Mo", 0.9641, 0.2937, 0.0503], ["S", 0.6304, 0.9603, 0.9954], ["S", 0.6308, 0.9604, 0.1052], ["B", 0.6238, 0.8526, 0.3958], ["O", 0.4625, 0.658, 0.8377], ["B", 0.3988, 0.9669, 0.311], ["O", 0.7035, 0.301, 0.7314], ["B", 0.2486, 0.3425, 0.7213], ["B", 0.759, 0.9854, 0.6484], ["Al", 0.4737, 0.7702, 0.7932], ["O", 0.9602, 0.7993, 0.3426], ["O", 0.6963, 0.7498, 0.8675], ["B", 0.0714, 0.8641, 0.8807], ["O", 0.5924, 0.6113, 0.2685], ["B", 0.9743, 0.7422, 0.431], ["O", 0.9849, 0.3461, 0.5054], ["O", 0.5425, 0.7206, 0.3765], ["B", 0.5643, 0.1933, 0.729], ["B", 0.5569, 0.6455, 0.8637], ["B", 0.8071, 0.7315, 0.8806], ["O", 0.2688, 0.8436, 0.6979], ["B", 0.3766, 0.7361, 0.2972], ["O", 0.8455, 0.6657, 0.4088], ["O", 0.7333, 0.4061, 0.6559], ["O", 0.3224, 0.4428, 0.2286], ["B", 0.606, 0.3008, 0.2554], ["O", 0.3227, 0.1975, 0.8255], ["O", 0.5669, 0.9234, 0.414], ["O", 0.8997, 0.0537, 0.6463], ["B", 0.9592, 0.8322, 0.2967], ["O", 0.1444, 0.9643, 0.7138], ["O", 0.5786, 0.7476, 0.7481], ["O", 0.3651, 0.9992, 0.27], ["O", 0.0689, 0.6982, 0.4266], ["O", 0.966, 0.0446, 0.4405], ["B", 0.6273, 0.2113, 0.4792], ["O", 0.1091, 0.2494, 0.2012], ["O", 0.7192, 0.6934, 0.6206], ["O", 0.2113, 0.8683, 0.7771], ["O", 0.8036, 0.7585, 0.5439], ["B", 0.2132, 0.7708, 0.4312], ["B", 0.3553, 0.2983, 0.7916], ["O", 0.3258, 0.485, 0.7116], ["B", 0.7131, 0.663, 0.2918], ["O", 0.4663, 0.6995, 0.6711], ["B", 0.2362, 0.2629, 0.589], ["O", 0.7144, 0.5884, 0.7948], ["O", 0.9356, 0.0838, 0.7929], ["B", 0.1947, 0.4525, 0.5979], ["O", 0.0171, 0.3063, 0.8319], ["O", 0.3277, 0.7401, 0.7609], ["Al", 0.4721, 0.007, 0.4104], ["B", 0.6215, 0.1774, 0.3323], ["O", 0.7081, 0.1835, 0.8182], ["O", 0.5881, 0.273, 0.5146], ["O", 0.7506, 0.2098, 0.4845], ["O", 0.9399, 0.8451, 0.8728], ["O", 0.595, 0.1397, 0.581], ["O", 0.0936, 0.7632, 0.8993], ["O", 0.1059, 0.3881, 0.2635], ["B", 0.2091, 0.9188, 0.682], ["O", 0.6915, 0.897, 0.6855], ["O", 0.5185, 0.5214, 0.8882], ["B", 0.1819, 0.3623, 0.2303], ["B", 0.7478, 0.3229, 0.8176], ["O", 0.4817, 0.0694, 0.3455], ["B", 0.4058, 0.6284, 0.3694], ["O", 0.6002, 0.5362, 0.5574], ["O", 0.9387, 0.3177, 0.3238], ["O", 0.2623, 0.5336, 0.6347], ["O", 0.4757, 0.1948, 0.6956], ["O", 0.3617, 0.6142, 0.3212], ["B", 0.8774, 0.0332, 0.4056], ["B", 0.9815, 0.2877, 0.2825], ["O", 0.649, 0.3606, 0.8253], ["B", 0.1542, 0.9413, 0.7598], ["O", 0.8981, 0.1571, 0.2639], ["O", 0.7662, 0.904, 0.3937], ["O", 0.2483, 0.2956, 0.7666], ["O", 0.7207, 0.6175, 0.3363], ["O", 0.2096, 0.9502, 0.636], ["O", 0.8365, 0.7684, 0.2711], ["O", 0.4122, 0.7384, 0.2525], ["B", 0.1398, 0.9911, 0.6065], ["O", 0.8745, 0.8585, 0.7602], ["B", 0.979, 0.3749, 0.7989], ["B", 0.2732, 0.8161, 0.7455], ["O", 0.0019, 0.932, 0.1983], ["O", 0.0376, 0.3907, 0.7555], ["B", 0.7067, 0.6605, 0.5737], ["B", 0.191, 0.085, 0.8365], ["O", 0.9733, 0.9821, 0.5186], ["B", 0.8572, 0.2164, 0.3552], ["O", 0.2418, 0.0671, 0.2179], ["B", 0.014, 0.1854, 0.8243], ["B", 0.7856, 0.4032, 0.6981], ["B", 0.9302, 0.8779, 0.5517], ["O", 0.9807, 0.3344, 0.6752], ["O", 0.0824, 0.9299, 0.2769], ["O", 0.3655, 0.8341, 0.3233], ["O", 0.8878, 0.4185, 0.8115], ["O", 0.5264, 0.466, 0.6391], ["O", 0.1012, 0.0047, 0.7919], ["O", 0.6799, 0.6144, 0.6992], ["B", 0.5959, 0.0694, 0.7977], ["B", 0.3608, 0.0999, 0.2423], ["O", 0.1769, 0.2448, 0.6886], ["B", 0.9586, 0.9763, 0.7811], ["B", 0.9752, 0.9557, 0.4718], ["O", 0.2713, 0.696, 0.4503], ["B", 0.3488, 0.5683, 0.6736], ["O", 0.4745, 0.2294, 0.236], ["O", 0.5206, 0.0867, 0.7606], ["O", 0.2128, 0.4692, 0.4769], ["O", 0.4882, 0.4017, 0.7828], ["B", 0.5714, 0.2368, 0.5598], ["O", 0.3117, 0.5456, 0.4017], ["Al", 0.7178, 0.7024, 0.7526], ["O", 0.8259, 0.1846, 0.5613], ["B", 0.5739, 0.7817, 0.7007], ["O", 0.7179, 0.1787, 0.3616], ["O", 0.1733, 0.4994, 0.5569], ["B", 0.5, 0.4282, 0.5854], ["O", 0.5437, 0.1586, 0.4421], ["O", 0.6472, 0.2564, 0.2942], ["O", 0.7045, 0.4232, 0.2362], ["B", 0.6213, 0.4526, 0.8018], ["B", 0.1055, 0.9731, 0.2307], ["O", 0.0019, 0.8519, 0.4595], ["O", 0.9227, 0.4899, 0.7111], ["B", 0.264, 0.5705, 0.4436], ["O", 0.207, 0.1299, 0.5923], ["B", 0.6459, 0.5962, 0.6545], ["Al", 0.4304, 0.5885, 0.26], ["O", 0.0134, 0.8911, 0.5891], ["O", 0.6768, 0.007, 0.6166], ["B", 0.1222, 0.4371, 0.5138], ["O", 0.5613, 0.9414, 0.812], ["O", 0.5188, 0.2981, 0.5902], ["O", 0.1866, 0.992, 0.8695], ["B", 0.8526, 0.2479, 0.518], ["O", 0.3565, 0.3768, 0.5744], ["B", 0.839, 0.692, 0.363], ["O", 0.133, 0.2996, 0.6014], ["O", 0.2933, 0.9041, 0.4174], ["O", 0.7934, 0.6148, 0.9017], ["Al", 0.0332, 0.2193, 0.6571], ["O", 0.0958, 0.1524, 0.8551], ["B", 0.984, 0.4076, 0.7135], ["Al", 0.5535, 0.3183, 0.6523], ["O", 0.9122, 0.1532, 0.3812], ["B", 0.7017, 0.11, 0.5855], ["H", 0.1707, 0.2325, 0.1816], ["H", 0.9129, 0.8722, 0.2138], ["H", 0.9365, 0.1458, 0.2347], ["H", 0.6688, 0.4497, 0.2096], ["H", 0.1432, 0.2204, 0.8798], ["H", 0.422, 0.4522, 0.8828], ["H", 0.6957, 0.5417, 0.9032], ["H", 0.1925, 0.7941, 0.8995]]}, "definitions": "The barrier for holes is the channel's valence edge less the insulator's, and that for electrons is the insulator's conduction edge less the channel's. By our own rule, the glass's valence edge passes over one filled level for every 20 anions, which in oxides usually puts it 0.2 to 0.7 eV under the highest, and with nitrogen can put it further. Its conduction edge passes over up to as many empty levels that are spread over fewer than ten atoms.", "run_times": ["r²SCAN and HSE06 on the channel in our DFT code, 2 runs (3 to 12 atoms): 8 to 30 s each on 16 vCPUs (AMD EPYC, Intel Xeon).", "melt, quench and vibrations of the glass with PET-MAD, 6 runs (130 atoms): 1,109 to 1,446 s each on 4 vCPUs (Intel Xeon).", "r²SCAN relaxation of the glass in our DFT code, 6 runs (130 atoms): 233 to 2,054 s each on 16 vCPUs (AMD EPYC, Intel Xeon).", "levels of the glass in our DFT code, once with HSE06 and twice with dielectric-dependent PBE0, 6 runs (130 atoms): 219 to 491 s each on 16 vCPUs (AMD EPYC, Intel Xeon).", "melt and quench of the film with PET-MAD, 16 runs (157 atoms): 1,131 to 3,409 s each on 4 vCPUs (AMD EPYC, Intel Xeon).", "relaxation of the sheet on the film with PET-MAD and D3, 16 runs (193 atoms): 556 to 1,298 s each on 4 vCPUs (AMD EPYC).", "r²SCAN+rVV10 relaxation of the stack in our DFT code, 16 runs (193 atoms): 62 to 158 s each on 16 vCPUs (AMD EPYC, Intel Xeon)."]}